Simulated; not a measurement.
{"formula": "NiInGa4", "space_group": "P2_1/m", "property": "Bader charges", "method": {"name": "r²SCAN, with Bader's analysis of the density", "program": "our DFT code", "known_error": "In our tests on over 100 crystals, our DFT code's and VASP's mean charges of an element differed by 0.01 e in the median, and by about 0.3 e at most, in perchlorates, where our DFT code's match a calculation with all the electrons."}, "notes": ["Sites are numbered by element in the order of the structure's list, and are given only where an element's atoms differ by 0.05 e or more.", "A Bader charge is not an oxidation state: in a salt it's usually smaller, and in an alloy it also counts how the atoms share the space.", "Our own script averages the atoms' charges, and gives any maximum of the density on a bond between two like atoms of a non-metal or metalloid to those atoms.", "Electrons between the atoms, as in an electride, count as an atom's unless the density has a maximum there."], "values": {"mean_charges_e": {"Ni": -0.6, "In": 0.38, "Ga": 0.06}, "charges_of_unlike_sites_e": {"Ga1": -0.13, "Ga2": 0.05, "Ga3": 0.15}, "mean_basin_volumes_Å3": {"Ni": 14.2, "In": 20.3, "Ga": 16.9}}, "structure": {"cell": {"a": 3.837, "b": 7.608, "c": 7.063, "beta": 97.71}, "sites": [["Ni", "2e", 0.2571, 0.25, 0.505], ["In", "2e", 0.6638, 0.25, 0.2325], ["Ga", "2a", 0, 0, 0], ["Ga", "2e", 0.3635, 0.25, 0.8449], ["Ga", "4f", 0.2125, 0.557, 0.3769]], "relaxed_in": "r²SCAN", "starting_structure": "a calculated one from the Alexandria database"}, "ground_state": {"method": "r²SCAN", "program": "our DFT code", "energy_above_hull_meV_per_atom": 99, "magnetic_order": "none"}, "run_times": {"this_property": ["Our DFT code, r²SCAN single point with Bader charges (12 atoms, 480 k-points): 17 s on 16 vCPUs (AMD EPYC)."]}}